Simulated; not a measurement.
{"formula": "TiSe2", "space_group": "P-3m1", "property": "dilute substitutional solute", "of": {"solute": "Si"}, "method": {"name": "r²SCAN+rVV10 supercell, relaxed in a fixed cell and corrected for its strain", "program": "dft", "known_error": "In pure non-magnetic metals, plain r²SCAN missed 22 measured heats of solution by 0.13 eV on average and up to 0.5, 32 changes of volume by 0.6 Å³ and up to 3.8, with transition metals' the worst, and 18 bindings with a vacancy by 0.07 eV and up to 0.2, and all three heats at saturation were 0.3 to 0.7 eV too high; no compound was checked."}, "notes": ["One atom of Si took the place of one of Ti or Se in a supercell of 54 atoms that repeats every 10.6 Å, and the atoms were relaxed in the fixed cell. Each of two unlike sites was calculated."], "caution": "The crystal's structure or ground state is in some doubt; see the notes after the results.", "values": {"replaces": "Ti", "heat_of_solution_from_its_element_eV": -0.73, "chemical_potential_of_the_replaced_atom_for_that_heat_from_its_element_eV": -3.91, "heat_of_solution_at_saturation_eV": 0.78, "change_of_volume_Å3_per_solute_atom": 0.8}, "structure": {"cell": {"a": 3.543, "c": 6.083}, "sites": [["Ti", "1a", 0, 0, 0], ["Se", "2d", "1/3", "2/3", 0.2501]], "relaxed_in": "r²SCAN+rVV10", "starting_structure": "a measured one from the Crystallography Open Database"}, "ground_state": {"method": "r²SCAN+rVV10", "program": "dft", "energy_above_hull_meV_per_atom": 0, "magnetic_order": "none"}, "notes_on_the_results": {"notes": ["Its heat of solution on Ti is −0.73 eV, counted from Si (space group Fd-3m), so dissolving it gives off heat. That is for the growth of the host that favours the solute most, with a chemical potential, counted from the element at 0 K, of −3.91 eV for Ti, in equilibrium with elemental Se. The heat would be 2.67 eV on Se, in the growth that favours each. So those differences needn't be site preferences. The Si prefers the site of Ti to that of Se by 4.26 eV where the host is grown poorest in Ti, and the site of Ti to that of Se by 1.66 eV where it is poorest in Se. At saturation the heat on Ti is 0.78 eV, with chemical potentials, counted from the elements at 0 K, of −1.51 eV for Si and −3.91 eV for Ti, in equilibrium with solid SiSe₂ (structure by analogy). That heat depends on how stable solid SiSe₂ really is, for which only a predicted structure was used. The higher the heat at saturation, the less dissolves.", "With the Si on Ti, relaxing moves the nearest atoms: 6 Se by 0.08 Å inwards. The Si stays on the site, and as nearest neighbours has 6 Se at 2.47 Å. By the cell's stress and the host's bulk modulus, each atom of Si would swell the crystal by 0.8 Å³, or 4% of a mean atom's volume. This state has no moments, and no run started with one on the solute.", "On Se the Si would change the volume by −4.5 Å³, has a moment of 0.19 μB, and has 3 Ti at 2.62 Å.", "No site between the atoms was calculated. Each cell was relaxed again after the Si had been pushed 0.3 Å off its place, so that no symmetry could hold it. That gained no more than 0.02 eV. A lower form may still have been missed. Zero-point motion and the entropy of vibrations are left out.", "The remaining notes are on the crystal's structure and ground state.", "Only estimates put some other structures of this formula higher, so one may still be lower. They rest on stored DFT results in the DFT code's r²SCAN, shifted by a fit to the scale of the DFT code's r²SCAN+rVV10. Only the shift depends on structures that a learned potential relaxed."]}, "run_times": {"this_property": ["Choice of a supercell: 3 s on 16 vCPUs (AMD EPYC).", "r²SCAN+rVV10 single point, 7 runs: from 16 s (3 atoms, 2,592 k-points) to 4.8 min (54 atoms, 144 k-points, spin-polarised) on 16 vCPUs (AMD EPYC), summing to 9.2 min.", "r²SCAN+rVV10 relaxation in a fixed cell, 7 runs (54 atoms, 18 k-points): from 34 s (5 steps) to 4.4 min (spin-polarised, 7 steps) on 16 vCPUs (AMD EPYC), summing to 11 min.", "Together these used 5.4 vCPU-hours.", "Its runs, timed or not, include those on the perfect crystal, but not any shared ones behind its elements' energies and its competing phases."]}}